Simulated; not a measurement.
{"formula": "Ag3Au2Bi2", "space_group": "C2/m", "property": "Mössbauer parameters", "of": {"nucleus": "197Au"}, "method": {"name": "r²SCAN", "program": "dft", "known_error": "Those of linear gold(I) were 11 to 38% too small, and those of square-planar gold(III) up to 1.9 mm/s off, most of all where the measured one is near zero."}, "notes": ["Spin–orbit coupling is left out, which can move the gradients at and beside Au and Bi. In our tests it moved some heavy elements' by next to nothing, and Bi's in Bi₂Se₃ by over half.", "Where the asymmetry is near 1, the signs and Vzz's axis say little.", "The line was fitted to shifts from −1.47 to +2.45 mm/s, so one outside that range may be further off."], "values": {"sites": {"Au": {"isomer_shift_mm_per_s": null, "quadrupole_splitting_mm_per_s": 0.72, "Vzz_1e21_V_per_m2": 6.13, "asymmetry": 0.83, "Vzz_axis": "at 90° to its shortest bond (to Ag)"}}}, "structure": {"cell": {"a": 10.499, "b": 4.279, "c": 7.168, "beta": 110.38}, "sites": [["Ag", "2a", 0, 0, 0], ["Ag", "4i", 0.1156, 0, 0.4322], ["Au", "4i", 0.3354, 0, 0.7987], ["Bi", "4i", 0.3723, 0, 0.2422]], "relaxed_in": "r²SCAN", "starting_structure": "a calculated one from the Alexandria database"}, "ground_state": {"method": "r²SCAN", "program": "dft", "energy_above_hull_meV_per_atom": 107, "magnetic_order": "none"}, "notes_on_the_results": {"notes": ["The parameters are for atoms at rest. Velocities are for the γ ray of 77.3 keV. The splitting has the sign of eQVzz, for the ground level's tabulated quadrupole moment Q of +547 mb (Stone, IAEA, INDC(NDS)-0833, 2021).", "At Au the isomer shift comes out as +2.46 mm/s.", "By Löwdin's projections in the DFT code, Au's d orbitals hold 9.75 electrons, and dxy + dx²−y² − (dxz + dyz)/2 − dz² is −0.01, with z along the axis of Vzz. These counts move charge from anions to cations, so they compare only between sites with like neighbours, and to about 0.03 electron. A positive imbalance makes Vzz more positive, but uneven p orbitals, which aren't counted, often outweigh it.", "The isomer shift is against a source in Pt, from the density at the nucleus by a straight line that is fitted to the measured shifts of 12 sites. It misses those by nearly a fifth of their range, so the shift isn't given as a value."]}, "run_times": {"this_property": ["r²SCAN single point with electric field gradients (7 atoms, 2,800 k-points): 49 s on 16 vCPUs (Intel Xeon).", "r²SCAN single point with electric field gradients on a coarser k-mesh as a check (7 atoms, 1,323 k-points): 2.2 min on 4 vCPUs (Intel Xeon).", "r²SCAN single point (7 atoms, 576 k-points): 47 s on 4 vCPUs (AMD EPYC).", "Together these used 25 vCPU-minutes."]}}